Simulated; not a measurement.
{"formula": "CaP", "space_group": "P-62m", "property": "Seebeck coefficient against doping and temperature", "of": {"carriers": "holes"}, "method": {"name": "Boltzmann equation at a constant relaxation time, on r²SCAN's bands with spin–orbit coupling", "program": "The DFT code and BoltzTraP2 26.3.1", "known_error": "In our tests on 18 doped crystals with gaps under 1 eV in r²SCAN, it missed 76 measured coefficients by 24 μV/K in the median, and nine in ten by under 100."}, "notes": ["BoltzTraP2 interpolated the bands from 200 k-points that symmetry leaves distinct, and misses further points near the edges by about 1 meV.", "Each mass is that of one parabolic band with as many holes and the same conductivity or Seebeck coefficient. Those are of the holes alone, and count the undoped crystal's own among them.", "The values without an axis are for grains of all orientations side by side.", "While one sign of carrier conducts, the coefficient depends on how the relaxation time changes with energy, and not on its length. The second set of values has scattering in proportion to the density of states, which in doped crystals missed measurements by more, nearly always falling short, and sometimes had the wrong sign.", "The highest power factor is sought among the dopings of 10¹⁷ to 10²¹ per cm³ that give the coefficient the carriers' own sign, and leave the Fermi level within 0.5 eV of the gap.", "Doping only moves the Fermi level in the static crystal's bands, which is crude at 10²¹ per cm³. Phonon drag and polarons are left out, and whether the crystal can be so doped or so heated isn't calculated."], "caution": "Some of these results are doubtful; see the notes after them.", "structure": {"cell": {"a": 7.638, "c": 5.724}, "sites": [["Ca", "3f", 0.3083, 0, 0], ["Ca", "3g", 0.6428, 0, 0.5], ["P", "2e", 0, 0, 0.3042], ["P", "4h", "1/3", "2/3", 0.2007]], "relaxed_in": "r²SCAN", "starting_structure": "a calculated one from the Materials Project"}, "values": {"net_doping_per_cm3": [1e+18, 1e+19, 1e+20, 1e+21], "seebeck_coefficient_microvolt_per_K": {"300 K": [458, 267, 109, 29], "600 K": [488, 365, 182, 58], "900 K": [-49, 314, 232, 84]}, "seebeck_coefficient_with_scattering_by_density_of_states_microvolt_per_K": {"300 K": [375, 191, 67, 5], "600 K": [443, 294, 124, 16], "900 K": [95, 294, 168, 29]}, "seebeck_coefficient_by_axis_microvolt_per_K": {"a": {"300 K": [458, 267, 110, 28], "600 K": [549, 366, 183, 57], "900 K": [350, 398, 232, 80]}, "c": {"300 K": [458, 267, 109, 30], "600 K": [427, 364, 182, 59], "900 K": [-226, 235, 232, 88]}}, "conductivity_over_relaxation_time_1e18_per_ohm_m_s": {"300 K": [0.052, 0.51, 4.8, 36], "600 K": [0.052, 0.47, 4.5, 35], "900 K": [0.3, 0.51, 4.2, 33]}, "conductivity_over_relaxation_time_by_axis_1e18_per_ohm_m_s": {"a": {"300 K": [0.041, 0.41, 3.8, 28], "600 K": [0.039, 0.37, 3.6, 27], "900 K": [0.14, 0.38, 3.3, 26]}, "c": {"300 K": [0.073, 0.72, 6.8, 51], "600 K": [0.076, 0.67, 6.4, 50], "900 K": [0.62, 0.79, 6.0, 47]}}, "undoped_seebeck_coefficient_microvolt_per_K": {"300 K": -290, "600 K": -175, "900 K": -130}, "undoped_seebeck_coefficient_with_scattering_by_density_of_states_microvolt_per_K": {"300 K": -64, "600 K": -16, "900 K": 32}, "undoped_seebeck_coefficient_by_axis_microvolt_per_K": {"a": {"300 K": 710, "600 K": 442, "900 K": 309}, "c": {"300 K": -632, "600 K": -386, "900 K": -292}}, "undoped_conductivity_over_relaxation_time_1e18_per_ohm_m_s": {"300 K": 2.2e-05, "600 K": 0.023, "900 K": 0.3}, "undoped_conductivity_over_relaxation_time_by_axis_1e18_per_ohm_m_s": {"a": {"300 K": 8.4e-06, "600 K": 0.0087, "900 K": 0.12}, "c": {"300 K": 4.9e-05, "600 K": 0.051, "900 K": 0.66}}, "undoped_carriers_of_each_sign_per_cm3": {"300 K": 170000000000000.0, "600 K": 1.9e+17, "900 K": 2.9e+18}, "fermi_level_below_the_valence_band_top_eV": {"300 K": [-0.07, 0.0, 0.1, 0.36], "600 K": [-0.2, -0.08, 0.07, 0.35], "900 K": [-0.26, -0.17, 0.02, 0.34]}, "conductivity_mass_in_electron_masses": {"300 K": [0.55, 0.55, 0.58, 0.79], "600 K": [0.59, 0.6, 0.62, 0.81], "900 K": [0.65, 0.65, 0.67, 0.85]}, "seebeck_mass_in_electron_masses": {"300 K": [0.76, 0.78, 0.86, 0.96], "600 K": [0.85, 0.86, 0.89, 0.98], "900 K": [0.9, 0.9, 0.91, 0.98]}, "highest_power_factor_over_relaxation_time_1e10_W_per_m_K2_s": {"300 K": 5.8, "600 K": 16, "900 K": 28}, "doping_at_that_power_factor_per_cm3": {"300 K": 8e+19, "600 K": 2e+20, "900 K": 3e+20}, "seebeck_coefficient_at_that_power_factor_microvolt_per_K": {"300 K": 122, "600 K": 136, "900 K": 144}, "gap_of_these_bands_eV": 0.59}, "ground_state": {"method": "r²SCAN", "program": "dft", "energy_above_hull_meV_per_atom": 0, "magnetic_order": "none"}, "notes_on_the_results": {"notes": ["The undoped crystal's own electrons and holes change the coefficient by 10 μV/K or more up to 10¹⁸ per cm³ at 600 K and up to 10¹⁹ at 900 K, and the second set's often at heavier doping and lower temperature too. Those values, of which some even have their sign reversed, hang on the gap, and on giving electrons and holes the same relaxation time. r²SCAN usually makes a gap too narrow. HSE06 gives these bands a gap of 0.97 eV.", "The bands have a gap of 0.59 eV, against a gap of 0.61 eV without spin–orbit coupling.", "Within 0.3 eV of their top, the valence bands have maxima at Γ (one valley) and at Γ (one valley, 0.03 eV lower).", "The undoped values hang on the gap, and the coefficient above all on the assumption that electrons and holes have the same relaxation time. At 900 K the two sets disagree even in its sign, so the bands alone don't settle it. At 300 K they hold only for a perfect crystal, since a real one's defects can outnumber so few carriers. At 300 K the coefficient can be tens of μV/K off, since the sums count no state over 18 kT from the Fermi level.", "The remaining notes are on the crystal's structure and ground state.", "At its size, the gap in r²SCAN is typically 20 to 40% too narrow, by our tests, and can be under half the real one."]}, "run_times": {"this_property": ["r²SCAN+SOC single point with band energies, 3 runs (12 atoms, 80 k-points): from 18 s (bands at 20 k-points) to 66 s (bands at 121 k-points) on 16 vCPUs (AMD EPYC), summing to 2.0 min.", "BoltzTraP2, band interpolation and Boltzmann transport (12 atoms, 18 bands, 200 irreducible k-points): 5 s on 4 vCPUs (AMD EPYC).", "BoltzTraP2, band interpolation and search for valleys (12 atoms, 18 bands, 200 irreducible k-points): 3 s on 4 vCPUs (AMD EPYC).", "Together these used 33 vCPU-minutes."]}}